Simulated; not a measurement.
{"formula": "Hf2TaFe3", "space_group": "P4/mmm", "property": "Bader charges", "method": {"name": "r²SCAN, with Bader's analysis of the density", "program": "our DFT code", "known_error": "In our tests on over 100 crystals, our DFT code's and VASP's mean charges of an element differed by 0.01 e in the median, and by about 0.3 e at most, in perchlorates, where our DFT code's match a calculation with all the electrons."}, "notes": ["Sites are numbered by element in the order of the structure's list, and are given only where an element's atoms differ by 0.05 e or more.", "A Bader charge is not an oxidation state: in a salt it's usually smaller, and in an alloy it also counts how the atoms share the space.", "Our own script averages the atoms' charges, and gives any maximum of the density on a bond between two like atoms of a non-metal or metalloid to those atoms.", "Electrons between the atoms, as in an electride, count as an atom's unless the density has a maximum there.", "The values leave out spin–orbit coupling.", "The remaining notes are on the crystal's structure and ground state.", "r²SCAN puts the magnetic metals Cr, Fe and Co too low in energy beside many of their compounds, so one that has been made can seem unstable, most of all where that element is among its competing phases.", "r²SCAN can give a metal moments that are too large, or that the real one lacks, and can choose the wrong order."], "caution": "The crystal's structure or ground state is in some doubt; see the notes after the results.", "values": {"mean_charges_e": {"Hf": 1.26, "Ta": 0.82, "Fe": -1.12}, "charges_of_unlike_sites_e": {"Fe1": -1.31, "Fe2": -1.02}, "mean_basin_volumes_Å3": {"Hf": 13.9, "Ta": 14.9, "Fe": 15.9}}, "structure": {"cell": {"a": 3.096, "c": 9.44}, "sites": [["Hf", "2g", 0, 0, 0.3328], ["Ta", "1a", 0, 0, 0], ["Fe", "1d", 0.5, 0.5, 0.5], ["Fe", "2h", 0.5, 0.5, 0.156]], "relaxed_in": "r²SCAN", "starting_structure": "a calculated one from the Alexandria database"}, "ground_state": {"method": "r²SCAN", "program": "our DFT code", "energy_above_hull_meV_per_atom": 87, "magnetic_order": "antiferromagnetic"}, "notes_on_the_results": {"notes": ["The remaining notes are on the crystal's structure and ground state.", "In its magnetic order, a distortion strains the crystal by up to 1.0%, which is averaged out in the structure that is given."]}, "run_times": {"this_property": ["Our DFT code, r²SCAN single point with Bader charges (12 atoms, 512 k-points, spin-polarised): 96 s on 16 vCPUs (Intel Xeon)."]}}